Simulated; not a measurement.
{"formula": "In2S3", "space_group": "I4_1/amd", "property": "point defect", "of": {"defect": "Fe on In's site", "site": ["In", "16h", 0, 0.018, 0.6679]}, "method": {"name": "HSE06 supercell at one k-point, with the atoms held where r²SCAN left them after a search in PBEsol, and corrected for its size", "program": "VASP 6.6.1, with our DFT code for the band gap and the permittivities, and pydefect 0.10.1 for the correction", "known_error": "Twelve levels of V to Ni in five semiconductors, none an oxide or halide, lay 0.2 eV too near the valence band on average and up to 0.75."}, "notes": ["VASP then ran HSE06 on five of the defect's structures and on the perfect cell, with the atoms held. Those are the states that were stable in r²SCAN or might become so, with any other spin that lay lowest in PBEsol but that neither of the two could hold, and the hybrid hasn't tested any other charge. The valence-band top is the perfect cell's highest level, moved by r²SCAN's step from its k-point to the true top, and the gap of 1.9 eV is HSE06's by our DFT code.", "Where Fe has a partly filled d or f shell, its levels are less sure, since its structures and spins come from semilocal functionals, and a hybrid too can misplace such a shell.", "Only the nearest neighbours are listed, so longer bonds may be left out.", "The remaining notes are on the crystal's structure and ground state.", "The gap in r²SCAN is typically 20 to 30% too narrow, by our tests."], "caution": "Some of these results are doubtful; see the notes after them.", "values": {"host_band_gap_eV": 1.87, "stable_charges": null, "transition_levels": [{"charges": "+2/0", "above_valence_band_eV": null, "below_conduction_band_eV": null}, {"charges": "0/-1", "above_valence_band_eV": 1.19, "below_conduction_band_eV": 0.67}]}, "structure": {"origin_choice": 2, "cell": {"a": 7.678, "c": 32.653}, "sites": [["In", "8c", 0, 0, 0], ["In", "8e", 0, 0.25, 0.2045], ["In", "16h", 0, 0.018, 0.6679], ["S", "16h", 0, 0.0066, 0.7493], ["S", "16h", 0, 0.0118, 0.0778], ["S", "16h", 0, 0.0217, 0.4129]], "relaxed_in": "r²SCAN", "starting_structure": "a measured one from the Crystallography Open Database"}, "ground_state": {"method": "r²SCAN", "program": "our DFT code", "energy_above_hull_meV_per_atom": 0, "magnetic_order": "none"}, "notes_on_the_results": {"notes": ["Charges from +3 to −3 were calculated, in a supercell of 80 atoms whose images lie 10.9 Å apart. There, at one mean-value k-point, away from Γ, VASP relaxed about 38 defect structures with PBEsol, and then, with r²SCAN, the best at each charge that the defect held. A relaxation stops, often at its first step in the second functional, once it is predicted to gain under 4 meV more in the first or 8 meV in the second, and that gain is counted. One that runs out of steps may have up to 50 meV left. The size correction (after Kumagai and Oba) uses a static permittivity of 12.2 to 12.8 by axis. Of three sites it is on the one that is lowest at a charge of −1, by 0.30 and 1.84 eV in PBEsol. Its other charges were started only there, and on another site its levels may differ.", "The level (0/−1) lies 1.19 eV above the valence-band top and 0.67 eV below the conduction-band bottom.", "At a charge of −1, with four unpaired electrons and 95% of the atoms' spin on one Fe, it has 6 S at 2.47 to 2.63 Å, where In had 6 S at 2.56 to 2.71 Å. At a charge of 0, with five unpaired electrons and 86% of the atoms' spin on one Fe, it has 6 S at 2.33 to 2.71 Å, where In had 6 S at 2.56 to 2.71 Å. At a charge of +2, with three unpaired electrons and 89% of the atoms' spin on one Fe, it has 6 S at 2.28 to 2.65 Å, where In had 6 S at 2.56 to 2.71 Å, and lies 0.5 Å off the site, and 2 S atoms have moved 0.8 Å towards the defect's site, and two S have formed a bond of 2.08 Å.", "In r²SCAN another spin lay about as low at a charge of +2 and +1. The hybrid may not have been run with that spin, so such a charge may be more stable than it seems here.", "In the study in r²SCAN, the last hole at a charge of +2 is bound hardly more deeply, if at all, than one that traps itself in the perfect crystal, which gains 0.33 eV with its self-interaction avoided. So it may belong or pass to the host, and that charge may not be stable.", "With two or more holes, this defect may have a lower structure than the search found, since the atoms around it can then bond or move in more ways than were tried. So the values that this is likeliest to change aren't given, and the others are for the structures that were found."]}, "run_times": {"this_property": ["Our DFT code, r²SCAN single point (40 atoms, 9 k-points): 25 s on 4 vCPUs (Intel Xeon Platinum 8259CL).", "Our DFT code, HSE06 single point with band energies (40 atoms, 9 k-points, bands at 1 k-point): 75 s on 32 vCPUs (AMD EPYC).", "Our DFT code, r²SCAN single point with band energies (40 atoms, 25 k-points, bands at 4 k-points): 55 s on 4 vCPUs (Intel Xeon Platinum 8259CL).", "Our DFT code, r²SCAN DFPT Γ-point phonons, permittivity and Born charges with their ground state (40 atoms, 25 k-points, further k-points of its own for the field's response): 10 s on one H100 GPU.", "pydefect, finite-size charge corrections, 47 runs: 2 to 4 s each on 4 vCPUs (AMD EPYC), summing to 2.3 min.", "Its runs, timed or not, include those on the perfect crystal, and the semilocal search for the defect's structures."]}}